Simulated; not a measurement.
{"formula": "Ni3CrSe4", "space_group": "P-43m", "property": "relaxed structure and formation energy", "method": {"name": "r²SCAN", "program": "our DFT code", "known_error": "On magnetic metals in our tests, it missed measured formation enthalpies by 0.08 eV per atom and volumes by 2% on average. Its competing phases and elements may have used any of our builds. Put on one zero, their energies agreed within 0.13 meV per atom in nine of ten, but about one magnetic run in fifty ended in another state."}, "notes": ["A learned potential took the relaxation's first steps, and DFT finished it. No distortion of lower symmetry was looked for, except any that an order of spins or orbitals brings, so the crystal may be unstable against one.", "The hull is built from a list of measured and predicted phases of these elements, in the same method. Most of those were relaxed by a learned potential and then loosely by DFT, which in a few left the potential's cell as it was.", "In our tests the cohesive energies of 22 transition metals missed by 0.4 eV per atom on average, and a compound carries its elements' errors in proportion.", "The states at the Fermi level are averaged over about 0.1 eV.", "Our list of phases has no other structure of this formula, so none was compared.", "Without a U, r²SCAN can turn an insulating sulfide or selenide with moments into a metal, as r²SCAN did GaV₄S₈ in our tests, though most such metals had no gap in HSE06 either.", "r²SCAN can give a metal moments that are too large, or that the real one lacks, and can choose the wrong order."], "structure": {"cell": {"a": 5.392}, "sites": [["Ni", "3c", 0, 0.5, 0.5], ["Cr", "1b", 0.5, 0.5, 0.5], ["Se", "4e", 0.2511, 0.2511, 0.2511]], "relaxed_in": "r²SCAN", "before_relaxation": {"source": "a calculated one from the Open Quantum Materials Database", "space_group": "P-43m", "cell": {"a": 5.409}, "sites": [["Ni", "3c", 0, 0.5, 0.5], ["Cr", "1b", 0.5, 0.5, 0.5], ["Se", "4e", 0.2537, 0.2537, 0.2537]]}}, "values": {"formation_energy_eV_per_atom": -0.392, "energy_above_hull_meV_per_atom": 89, "cohesive_energy_eV_per_atom": 3.84, "band_gap_eV": 0.0, "states_at_fermi_level_per_eV_per_atom": 0.7, "unenhanced_sommerfeld_coefficient_mJ_per_K2_per_mol_of_atoms": 1.64, "density_g_per_cm3": 5.76, "volume_Å3_per_atom": 19.59, "magnetic_order": "antiferromagnetic", "kind_of_order_is_decided_in_this_method": true, "net_moment_μB_per_formula_unit": 0.0, "dimensions_of_bonding": 3, "is_polar": false, "nearest_neighbours_Å": {"Cr–Se": 2.32, "Ni–Se": 2.33}, "neighbours": {"Ni": "4 Se at 2.33 Å and 2 Cr at 2.70 Å [NiSe₄ tetrahedron]", "Cr": "4 Se at 2.32 Å and 6 Ni at 2.70 Å [CrSe₄ tetrahedron]", "Se": "1 Cr at 2.32 Å and 3 Ni at 2.33 Å"}, "shortest_distances_of_other_pairs_Å": {"Ni–Ni": 3.81}, "lowest_mixture_of_other_formulas": [{"formula": "NiSe", "space_group": "P6_3/mmc", "share_of_atoms": 0.375, "formation_energy_eV_per_atom": -0.348, "structure_is_from": "the Materials Project"}, {"formula": "Cr2Se3", "space_group": "R-3", "share_of_atoms": 0.312, "formation_energy_eV_per_atom": -0.834, "structure_is_from": "the Materials Project"}, {"formula": "Ni3Se2", "space_group": "R32", "share_of_atoms": 0.312, "formation_energy_eV_per_atom": -0.289, "structure_is_from": "the Materials Project"}], "energy_above_that_mixture_meV_per_atom": 89}, "repeats": [{"of": "relaxation and ground state", "report": ["VASP relaxed Ni₃CrSe₄ again in r²SCAN, from our DFT code's structure but with its own starting spins, with VASP's own PAW files and energies of the elements. Our DFT code's values are in brackets.", "It has space group P-43m, with a = 5.393 Å (5.392 Å), and no atom shifted by more than 0.003 Å within the cell.", "Formation energy: −0.392 eV per atom (−0.392).", "Volume: 19.61 Å³ per atom (19.59).", "Gap: 0.00 eV (0.00).", "Net moment: 0.00 μB per formula unit (0.00).", "Largest site moment: 1.52 μB (1.54).", "Magnetism: antiferromagnetic, with no net moment. Spins are opposed in all of the Cr–Ni pairs at 2.70 Å and in none of the Ni–Ni pairs at 3.81 Å. The moments within atomic spheres, whose radii are about 0.4 of each atom's shortest bond and so grow with it, are Ni ±0.70 and 0.00; Cr ±1.52; Se ±0.12 μB.", "This is the lowest state found from 22 collinear starts. On the structure relaxed from parallel spins, rougher runs with fewer k-points give the states these energies in meV per magnetic atom, by the share of pairs that are opposed: this order (all of Cr–Ni at 2.67 Å, 1/3 of Ni–Ni at 5.35 Å and 1/3 of Cr–Cr at 5.35 Å), −6.5; parallel (no moment on Ni), 0; all of Cr–Ni at 2.67 Å, 2/3 of Ni–Ni at 5.35 Å and 2/3 of Cr–Cr at 5.35 Å (0.6 μB on only 1/3 of the Ni), +4.0; Cr opposed to Ni (all of Cr–Ni at 2.67 Å, none of Ni–Ni at 5.35 Å and none of Cr–Cr at 5.35 Å) (0.7 μB on Ni and 1.1 μB on Cr), +9.3. With each relaxed and with the full k-points, this state lies 9.8 meV per magnetic atom below parallel spins. The list leaves out further states, from +20 up. The atoms that count as magnetic here are 2/3 of the Ni and all of the Cr."], "run_times": {"this_calculation": ["The learned potential PET-OMat, finite-difference Hessian to precondition DFT's relaxation, 8 runs: from 10 s to 13 s (both of those: 8 atoms) on 4 vCPUs (AMD EPYC), summing to 99 s."]}}], "notes_on_the_results": {"notes": ["Through its 4 Se, Ni shares edges with 2 Cr, and corners with 8 Ni (Ni–Se–Ni 110°). Through its 4 Se, Cr shares edges with 6 Ni.", "The formation energy is relative to ferromagnetic fcc Ni, antiferromagnetic bcc Cr and trigonal Se.", "The relaxed crystal is itself among the listed phases, one from OQMD."]}, "run_times": {"relaxation_and_ground_state": ["The learned potential PET-OMat, first guess at the structure, which DFT may not use (8 atoms): 10 s on 4 vCPUs (AMD EPYC).", "Our DFT code, r²SCAN single point, 25 runs (8 atoms): from 8 s (128 k-points, spin-polarised, light settings) to 72 s (256 k-points, spin-polarised, light settings) on 4 vCPUs (AMD EPYC), summing to 9.9 min.", "Our DFT code, r²SCAN single point, 7 runs (16 atoms, spin-polarised): from 13 s (128 k-points, light settings) to 41 s (250 k-points, light settings) on 16 vCPUs (AMD EPYC), summing to 3.2 min.", "Our DFT code, r²SCAN relaxation, 4 runs (8 atoms, 256 k-points): from 15 s (5 steps) to 52 s (spin-polarised, 6 steps) on 4 vCPUs (AMD EPYC), summing to 2.2 min.", "Our DFT code, r²SCAN relaxation, 2 runs (spin-polarised, 5 steps): 13 s (8 atoms, 256 k-points) and 31 s (16 atoms, 128 k-points) on 16 vCPUs (AMD EPYC).", "Our DFT code, r²SCAN single point (8 atoms, 256 k-points, spin-polarised, light settings): 2.5 min on 4 vCPUs (AMD EPYC).", "Our DFT code, r²SCAN single point with band energies (16 atoms, 432 k-points, bands at 91 k-points, spin-polarised): 66 s on 16 vCPUs (AMD EPYC).", "Together these used 2.3 vCPU-hours."]}}